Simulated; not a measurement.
{"formula": "Sr3Ge2B6O16", "space_group": "P-1", "property": "point defect", "of": {"defect": "Li on Sr's site", "site": ["Sr", "1a", 0, 0, 0]}, "method": {"name": "HSE06 supercell at one k-point, with the atoms held where r²SCAN left them after a search in PBEsol, and corrected for its size", "program": "VASP 6.6.1, with our DFT code for the band gap and the permittivities, and pydefect 0.10.1 for the correction", "known_error": "Only two deep acceptors' levels were checked, which were 0.06 and 0.13 eV deeper than measured; it binds localised holes less deeply than our study in r²SCAN, by up to 2 eV in the widest gaps."}, "notes": ["Only the nearest neighbours are listed, so longer bonds may be left out.", "The remaining notes are on the crystal's structure and ground state.", "The gap in r²SCAN is typically 20 to 30% too narrow, by our tests."], "caution": "Some of these results are doubtful; see the notes after them.", "structure": {"cell": {"a": 5.005, "b": 7.343, "c": 8.483, "alpha": 76.49, "beta": 77.2, "gamma": 89.74}, "sites": [["Sr", "1a", 0, 0, 0], ["Sr", "2i", 0.0967, 0.593, 0.7575], ["Ge", "2i", 0.2991, 0.1856, 0.553], ["B", "2i", 0.2707, 0.7422, 0.3042], ["B", "2i", 0.46, 0.3117, 0.9606], ["B", "2i", 0.4611, 0.0903, 0.2409], ["O", "2i", 0.0293, 0.3074, 0.6406], ["O", "2i", 0.1869, 0.3216, 0.9883], ["O", "2i", 0.266, 0.1827, 0.3535], ["O", "2i", 0.2935, 0.9639, 0.6885], ["O", "2i", 0.3312, 0.9347, 0.2043], ["O", "2i", 0.3748, 0.6112, 0.1974], ["O", "2i", 0.3871, 0.704, 0.454], ["O", "2i", 0.409, 0.7719, 0.9147]], "relaxed_in": "r²SCAN", "starting_structure": "a measured one from the Crystallography Open Database"}, "values": {"host_band_gap_eV": 6.61, "stable_charges": [0, -1], "further_charges_may_be_stable": true, "transition_levels": [{"charges": "0/-1", "above_valence_band_eV": 1.03, "below_conduction_band_eV": 5.58}]}, "ground_state": {"method": "r²SCAN", "program": "our DFT code", "energy_above_hull_meV_per_atom": 0, "magnetic_order": "none"}, "notes_on_the_results": {"notes": ["Charges from +3 to −1 were calculated, in a supercell of 108 atoms whose images lie 10.2 Å apart. There, at one mean-value k-point, away from Γ, VASP relaxed 19 defect structures with PBEsol, and then, with r²SCAN, the best at each charge that the defect held. A relaxation stops, often at its first step in the second functional, once it is predicted to gain under 4 meV more in the first or 8 meV in the second, and that gain is counted. One that runs out of steps may have up to 50 meV left. The size correction (after Kumagai and Oba) uses a static permittivity of 7.4 to 9.2 by axis. Of two sites it is on the one that is lowest at a charge of −1, by 0.21 eV in PBEsol. Its other charges were started only there, and on another site its levels may differ.", "VASP then ran HSE06 on two of the defect's structures and on the perfect cell, with the atoms held. Those are the states that were stable in r²SCAN or might become so, and the hybrid hasn't tested any other charge. The valence-band top is the perfect cell's highest level, moved by r²SCAN's step from its k-point to the true top, and the gap of 6.6 eV is HSE06's by our DFT code.", "As the Fermi level rises through the gap, the defect's charge goes from 0 to −1. (0/−1) lies 1.03 eV above the valence-band top and 5.58 eV below the conduction-band bottom. No positive state was found to be stable in the gap (but no starting structure put a second hole into the first one's distortion).", "Counting from the valence-band top, the study from r²SCAN's energies, in the same gap, has (0/−1) at 1.94 eV. That study's energy at a charge of 0 isn't plain r²SCAN's, whose self-interaction tends to spread a carrier. The trapped hole's energy is taken from its orbital, as calculated in the same structure without that carrier.", "At a charge of −1, it has 4 O at 1.96 to 2.84 Å, where Sr had 8 O at 2.52 to 2.80 Å (of which 4 O are now 3.23 to 3.60 Å away), and lies 0.9 Å off the site. At a charge of 0, with one unpaired electron and 71% of the atoms' spin on one O, it has 5 O at 1.96 to 2.68 Å, where Sr had 8 O at 2.52 to 2.80 Å (of which 3 O are now 3.26 to 3.70 Å away), and lies 0.9 Å off the site.", "With self-interaction taken out, the study in r²SCAN traps a hole 1.94 eV from the valence-band top, at a charge of 0. Methods can differ by half an eV or more on such a carrier, even on one structure.", "HSE06 often makes so wide a gap too narrow, by a few tenths of an eV or, in the widest, by over 2 eV, so levels may lie further from one edge or both than is given, and one just inside the true gap may be missed."]}, "run_times": {"this_property": ["Our DFT code, r²SCAN single point (27 atoms, 36 k-points): 20 s on 4 vCPUs (Intel Xeon).", "Our DFT code, HSE06 single point with band energies (27 atoms, 24 k-points, bands at 1 k-point): 2.9 min on 16 vCPUs (Intel Xeon).", "Our DFT code, r²SCAN single point with band energies (27 atoms, 72 k-points, bands at 4 k-points): 16 s on 16 vCPUs (Intel Xeon).", "Our DFT code, r²SCAN DFPT Γ-point phonons, permittivity and Born charges with their ground state (27 atoms, 36 k-points, further k-points of its own for the field's response): 73 s on 16 vCPUs (AMD EPYC).", "pydefect, finite-size charge corrections, 36 runs: 2 to 5 s each on 4 vCPUs, summing to 87 s.", "Its runs, timed or not, include those on the perfect crystal, and the semilocal search for the defect's structures."]}}